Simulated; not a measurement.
{"formula": "BaCr3(BO3)4", "space_group": "R32", "property": "band gap", "method": {"name": "HSE06, without phonons or spin–orbit coupling", "program": "The DFT code, with its own PAW data", "known_error": "In our tests on 44 magnetic insulators of 3d metals, HSE06 missed the measured gap, mostly an edge of absorption, by 0.7 eV on average, and was usually too wide."}, "notes": ["HSE06 can hold up moments and open a false gap in a compound that is really a metal, as many with one d electron or a mixed valence are.", "The remaining notes are on the crystal's structure and ground state.", "r²SCAN+U can choose the wrong magnetic order, or give one to a crystal that really has none."], "caution": "The crystal's structure or ground state is in some doubt; see the notes after the results.", "values": {"band_gap_eV": 0.2, "gap_type": null, "least_direct_gap_eV": null, "sizes_of_the_largest_moments_within_atomic_spheres_μB": {"Cr": 2.47}}, "structure": {"cell": {"a": 9.566, "c": 7.734}, "sites": [["Ba", "3a", 0, 0, 0], ["Cr", "9d", 0.5563, 0, 0], ["B", "3b", 0, 0, 0.5], ["B", "9e", 0.4394, 0, 0.5], ["O", "9e", 0.5862, 0, 0.5], ["O", "9e", 0.8542, 0, 0.5], ["O", "18f", 0.0298, 0.2234, 0.2064]], "relaxed_in": "r²SCAN+U (U = 1 eV on Cr)", "starting_structure": "a calculated one from the Alexandria database"}, "ground_state": {"method": "r²SCAN+U", "program": "dft", "energy_above_hull_meV_per_atom": 92, "band_gap_eV": 0.0, "magnetic_order": "ferromagnetic"}, "notes_on_the_results": {"notes": ["By itself the majority spin has a gap of 0.20 eV, and the minority spin one of 3.98.", "The band edges were sought over the whole zone, but the least direct gap wasn't.", "HSE06's state is the lowest that the DFT code found in a search among other orbitals, spin states and valences, in the ground state's cell and magnetic order.", "It lies 0.3 meV per atom below the state that HSE06 reaches without a search, which has no gap.", "So the result hangs on a very small difference in energy.", "Atoms of Cr whose moments are alike in size in r²SCAN+U, at about 2.22 μB, have from 2.14 to 2.47 μB in it.", "Its electrons have less symmetry than the structure, which wasn't relaxed in that state.", "A distortion would probably widen the gap.", "The search can miss a lower state, and doesn't try orders of the charges or orbitals that need a larger cell.", "The gap is from a k-mesh of 100 points, and is 2% narrower on one of 294.", "The remaining notes are on the crystal's structure and ground state.", "The ground state's Fermi level lies about 0.3 eV below a gap of about 2.5 eV, with 1 hole between them for every 20 atoms. A functional without exact exchange, or a high symmetry, can spread out a carrier that the real crystal traps.", "The crystal comes out as a metal with its U, which suits insulators: a U favours moments, and an order of charges or orbitals that would open a gap can be missed."]}, "run_times": {"this_property": ["HSE06 single point (20 atoms, 100 k-points, spin-polarised): 6.0 min on 16 vCPUs (Intel Xeon).", "HSE06 search for a lower state of the electrons (20 atoms, 100 k-points, spin-polarised): 34 min on 16 vCPUs (Intel Xeon).", "HSE06 single point with a search for the band edges (20 atoms, 100 k-points, spin-polarised): 5.1 min on 16 vCPUs (Intel Xeon).", "HSE06 single point with a search for the band edges, on a denser k-mesh (20 atoms, 294 k-points, spin-polarised): 14 min on 16 vCPUs (Intel Xeon).", "Together these used 16 vCPU-hours."]}}